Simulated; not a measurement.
{"formula": "Sr6N3H2I", "space_group": "P-3m1", "property": "relaxed structure and formation energy", "method": {"name": "r²SCAN", "program": "dft", "known_error": "On compounds other than oxides and halides in our tests, it missed measured formation enthalpies by 0.06 eV per atom and volumes by 1.6% on average. Its competing phases and elements may have used any of our builds. Put on one zero, their energies agreed within 0.13 meV per atom in nine of ten, but about one magnetic run in fifty ended in another state."}, "notes": ["A learned potential took the relaxation's first steps, and DFT finished it. No distortion of lower symmetry was looked for, except any that an order of spins or orbitals brings, so the crystal may be unstable against one.", "The values with spin–orbit coupling rest on a further run, with no atom moved. All the others leave it out.", "The hull is built from a list of measured and predicted phases of these elements, in the same method. Most of those were relaxed by a learned potential and then loosely by DFT, which in a few left the potential's cell as it was.", "A label such as Sr1 counts that element's sites, in the structure's order.", "Our list of phases has no other structure of this formula, so none was compared.", "The gap in r²SCAN is typically 20 to 30% too narrow, by our tests."], "values": {"formation_energy_eV_per_atom": -0.934, "energy_above_hull_meV_per_atom": 11, "cohesive_energy_eV_per_atom": 3.52, "band_gap_eV": 2.22, "gap_is_direct": true, "least_direct_gap_eV": 2.22, "density_g_per_cm3": 4.35, "volume_Å3_per_atom": 22.17, "magnetic_order": "none", "formation_energy_with_spin_orbit_eV_per_atom": -0.931, "band_gap_with_spin_orbit_eV": 2.21, "least_direct_gap_with_spin_orbit_eV": 2.21, "dimensions_of_bonding": 3, "is_polar": false, "nearest_neighbours_Å": {"Sr–N": 2.61, "Sr–H": 2.86, "Sr–I": 3.44}, "neighbours": {"Sr1 and Sr2": "3 N at 2.61 Å and 3 H at 2.86 Å [SrN₃H₃ octahedron, uneven bonds, angles 86 to 96°]", "Sr3": "3 N at 2.61 Å and 3 I at 3.44 Å [SrN₃I₃ octahedron, angles 69 to 96°]", "N1 and N2": "6 Sr at 2.61 Å", "H": "6 Sr at 2.86 Å", "I": "6 Sr at 3.44 Å"}, "shortest_distances_of_other_pairs_Å": {"Sr–Sr": 3.5}, "lowest_mixture_of_other_formulas": [{"formula": "Sr2NH", "space_group": "R-3m", "share_of_atoms": 0.667, "formation_energy_eV_per_atom": -0.766, "structure_is_from": "the Materials Project"}, {"formula": "Sr2NI", "space_group": "R-3m", "share_of_atoms": 0.333, "formation_energy_eV_per_atom": -1.302, "structure_is_from": "the Materials Project"}], "energy_above_that_mixture_meV_per_atom": 11}, "structure": {"cell": {"a": 3.886, "c": 20.344}, "sites": [["Sr", "2c", 0, 0, 0.2403], ["Sr", "2d", "1/3", "2/3", 0.0659], ["Sr", "2d", "1/3", "2/3", 0.6279], ["N", "1a", 0, 0, 0], ["N", "2d", "1/3", "2/3", 0.3063], ["H", "2d", "1/3", "2/3", 0.8469], ["I", "1b", 0, 0, 0.5]], "relaxed_in": "r²SCAN", "before_relaxation": {"source": "a calculated one, made by putting other elements into a structure from the Materials Project or the Crystallography Open Database and relaxing it with the learned potential PET-OMat", "space_group": "P-3m1", "cell": {"a": 3.902, "c": 20.524}, "sites": [["Sr", "2c", 0, 0, 0.2402], ["Sr", "2d", "1/3", "2/3", 0.0659], ["Sr", "2d", "1/3", "2/3", 0.6281], ["N", "1a", 0, 0, 0], ["N", "2d", "1/3", "2/3", 0.3065], ["H", "2d", "1/3", "2/3", 0.8469], ["I", "1b", 0, 0, 0.5]]}}, "notes_on_the_results": {"notes": ["Through their 3 N and 3 H, Sr1 and Sr2 each share edges with 12 Sr, and corners with 6 Sr (Sr–N/H–Sr 180°). Through its 3 N and 3 I, Sr3 shares edges with 12 Sr, and corners with 6 Sr (Sr–N/I–Sr 180°).", "The formation energy is relative to fcc Sr (ferromagnetic in r²SCAN, unlike the real metal; the moments lower that metal by about 8 meV per Sr atom), N₂ molecules, H₂ molecules and solid I₂.", "No moments survive from a start with parallel spins.", "The band gap is direct, at M."]}, "run_times": {"relaxation_and_ground_state": ["r²SCAN single point, 2 runs (12 atoms): 5 s (36 k-points, spin-polarised) and 7 s (25 k-points) on 4 vCPUs.", "r²SCAN relaxation (12 atoms, 36 k-points, 6 steps): 8 s on 4 vCPUs (AMD EPYC).", "r²SCAN relaxation (12 atoms, 200 k-points, 2 steps): 5 s on 16 vCPUs (AMD EPYC).", "r²SCAN single point with band energies, 3 runs (12 atoms, 36 k-points): from 7 s (bands at 24 k-points) to 13 s (bands at 30 k-points) on 4 vCPUs (AMD EPYC), summing to 28 s.", "r²SCAN+SOC single point with band energies (12 atoms, 25 k-points, bands at 8 k-points): 12 s on 16 vCPUs (AMD EPYC).", "Together these used 7.7 vCPU-minutes."]}}